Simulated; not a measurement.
{"formula": "IrCuAu", "space_group": "P4/nmm", "property": "Bader charges", "method": {"name": "r²SCAN, with Bader's analysis of the density", "program": "our DFT code", "known_error": "In our tests on over 100 crystals, our DFT code's and VASP's mean charges of an element differed by 0.01 e in the median, and by about 0.3 e at most, in perchlorates, where our DFT code's match a calculation with all the electrons."}, "notes": ["A Bader charge is not an oxidation state: in a salt it's usually smaller, and in an alloy it also counts how the atoms share the space.", "Our own script averages the atoms' charges, and gives any maximum of the density on a bond between two like atoms of a non-metal or metalloid to those atoms.", "Electrons between the atoms, as in an electride, count as an atom's unless the density has a maximum there.", "The values leave out spin–orbit coupling."], "values": {"mean_charges_e": {"Ir": -0.15, "Cu": 0.32, "Au": -0.17}, "mean_basin_volumes_Å3": {"Ir": 15.4, "Cu": 10.7, "Au": 17.5}}, "structure": {"origin_choice": 2, "cell": {"a": 2.753, "c": 11.478}, "sites": [["Ir", "2c", 0.25, 0.25, 0.0775], ["Cu", "2c", 0.25, 0.25, 0.7651], ["Au", "2c", 0.25, 0.25, 0.3999]], "relaxed_in": "r²SCAN", "starting_structure": "a calculated one from the Alexandria database"}, "ground_state": {"method": "r²SCAN", "program": "our DFT code", "energy_above_hull_meV_per_atom": 63, "magnetic_order": "none"}, "run_times": {"this_property": ["Our DFT code, r²SCAN single point with Bader charges (6 atoms, 972 k-points): 24 s on 4 vCPUs (AMD EPYC)."]}}